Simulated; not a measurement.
{"material": "amorphous SiO₂/largely crystalline HfO₂ with an oxide layer of C, at 10.9×10¹⁴ cations/cm²", "family": "thinner and thicker dipole layers between amorphous silica and largely crystalline hafnia", "design": {"dopant": "C", "codopant": null, "share": 50, "cations": 12}, "added_cations_1e14_per_cm2": {"C": 10.88}, "method": "Learned potentials made this structure. NEP89 quenched the two films, and PET-MAD relaxed them, and then, with every mass set to 25 u, melted the middle of the stack at 5000 K, held it at 3200 K for 4.5 ps, cooled it to 1400 K in 9 ps and then to 100 K, and relaxed it. r²SCAN at 500 eV (PAW, Γ point, dipole correction) then relaxed it for up to 12 steps, towards 0.12 eV/Å. Atoms tagged 0 stayed where the potentials put them, and those tagged 2 moved as one body. The undoped stacks' and crystalline oxides' values were calculated beforehand in the DFT code, with the same PAW files. A threshold shift is the vacuum step of a blank, which is the same stack with a layer of HfO₂, less this stack's. In trials with C alone, at eight cations a cell, no chain of bonds joined the silica to the hafnia in 12 of 16 cells. The shift of such a cell is that of two separate faces with the oxide between them, and not of a bonded gate stack. About half of the carbon was free CO₂. The blank's layer has as many cations as this one. What HSE06 adds to the blank is taken from a blank with eight. No cell was tested for whether bonds still join the silica to the hafnia.", "check_against_measurements": "At this dose the method failed its check. With La, Al and Y, mean shifts from the blank were 0.37 V off, where predicting no shift gives 0.29, though the three came out in the measured order. From the stack with no layer, which wasn't the check's zero, they were 0.20 V off. The measured values were interpolated or scaled from other doses, and the other elements and quantities are unchecked at this one. No measured shift was compared for C.", "limits": "There is no silicon channel, gate metal or fixed charge, and the layer was put at the interface by hand. The potentials have no explicit long-range electrostatics. PET-MAD's energies favour large dipoles more than r²SCAN's do, so it probably exaggerates differences between layers. The slab's free faces can set its gap. The melt's height is fixed by an assumed volume for each oxide, which the added thickness mostly repeats.", "note": "This is one small glass. Its step scatters from glass to glass by 0.6 to 1.2 V, depending on the layer, so only the mean of many is a prediction. A state's shares are as the DFT code divides it among the atoms, and another division would give other shares.", "zero_of_the_shifts": "The blank only adds HfO₂ to HfO₂, which should shift nothing, yet its vacuum step lies 0.41 ± 0.05 V from that of the stack with no layer, for an unknown cause. So the zero of these shifts is unsure by about that much, and those from the blank were mostly more negative than the measured ones.", "r2SCAN": {"vacuum_step_hafnia_less_silica_eV": -0.798, "slab_gap_eV": 3.516, "highest_filled_state_shares": {"O": 0.93, "Si": 0.0, "Hf": 0.03, "C": 0.04}, "lowest_empty_state_shares": {"O": 0.39, "Si": 0.0, "Hf": 0.61, "C": 0.0}, "threshold_shift_V": -1.005, "largest_force_left_eV_per_angstrom": 1.127, "dopants": {"C": {"effective_coordination_number": 2.18, "oxygen_bond_angstrom": 1.19, "share_of_its_oxygens_on_Si": 0.07, "share_of_its_oxygens_on_Hf": 0.22}}, "Si_O_Si_bridges": 47, "oxygens_on_one_Si": 2, "O_O_bonds": 0}, "structure_from_the_learned_potentials": {"cell_angstrom": [10.5, 10.5, 32.0], "elements": "O O Si O O O O O O Si Si O Si Si Si O O O Si O O O Si O O O Si Si O O Si O O O Si O Si O O Si O O O O O Si O Si O Si Si O O Si Si Si O O O O O Si O O O O Si Si O O O O Hf Hf O Hf O O Hf O Hf O O Hf Hf O Hf O Hf O O O O O O Hf O O O O O Hf O Hf O O Hf Hf O O Hf O O O O O O O O O Hf O O O O Hf O O Hf Hf Hf O O Hf O Hf Hf O O O O O Hf O C O C C C O C C O O O C O O O O O O O O O O O C O O C O C O C O O O O C", "tags": "100001000111110101000100000111101001000111011101100111001001000100101010111212121111222121222211111122111121212122212122121122121111222222221122111111111111111111111111111111111111", "positions_angstrom": [[5.52, 4.43, 10.062], [2.27, 1.735, 8.27], [4.449, 5.534, 6.073], [8.019, 7.15, 5.08], [8.524, 3.012, 6.304], [9.799, 5.5, 10.103], [5.318, 6.712, 5.332], [0.569, 9.319, 8.52], [6.514, 10.289, 7.57], [3.013, 0.799, 9.364], [2.088, 7.753, 11.657], [3.425, 7.574, 10.72], [1.664, 3.808, 11.365], [3.058, 10.363, 11.934], [6.81, 8.898, 8.388], [8.023, 1.755, 20.496], [5.598, 1.404, 5.707], [8.321, 9.048, 9.0], [6.651, 0.181, 5.972], [6.735, 7.722, 7.278], [9.37, 0.597, 7.724], [3.65, 1.202, 12.659], [8.494, 4.187, 7.417], [1.124, 5.967, 8.196], [9.398, 8.479, 6.771], [2.342, 7.92, 7.049], [1.857, 1.486, 6.682], [9.522, 3.89, 10.06], [4.43, 1.334, 9.97], [1.997, 6.744, 12.912], [6.566, 3.91, 11.222], [7.057, 4.287, 8.118], [5.478, 3.081, 14.928], [2.818, 5.676, 5.979], [5.484, 4.293, 8.462], [4.086, 5.225, 12.455], [4.62, 2.615, 6.205], [8.17, 0.663, 5.535], [8.886, 5.684, 7.001], [4.885, 8.278, 10.909], [2.095, 9.181, 12.463], [3.238, 5.467, 14.883], [1.88, 10.378, 6.45], [4.5, 9.694, 11.559], [0.238, 3.163, 10.893], [0.771, 6.106, 9.776], [4.791, 5.529, 7.668], [2.728, 5.383, 13.327], [5.792, 8.515, 9.591], [1.972, 9.331, 7.684], [1.638, 6.504, 6.729], [8.061, 3.566, 10.705], [3.037, 3.066, 11.033], [5.463, 5.998, 12.806], [9.27, 1.555, 6.4], [6.573, 7.714, 5.658], [0.881, 7.523, 10.579], [0.367, 1.914, 6.124], [4.869, 4.063, 5.473], [5.748, 2.634, 11.824], [4.868, 2.918, 7.807], [9.285, 6.987, 6.119], [3.149, 9.836, 8.676], [6.682, 5.031, 12.382], [9.59, 3.572, 8.445], [6.321, 9.27, 5.186], [4.274, 2.104, 11.422], [9.541, 9.507, 8.027], [2.154, 0.462, 10.7], [3.066, 2.214, 5.885], [1.852, 5.163, 10.51], [0.346, 6.641, 5.727], [6.693, 3.242, 20.35], [9.821, 1.43, 21.49], [9.63, 3.299, 22.336], [3.139, 0.707, 25.383], [3.001, 5.87, 23.315], [8.389, 9.798, 24.904], [4.777, 5.011, 22.638], [6.638, 7.394, 26.917], [1.379, 6.877, 22.288], [8.561, 7.088, 21.975], [8.954, 4.118, 14.09], [6.751, 7.216, 20.94], [10.139, 5.954, 25.394], [3.135, 4.58, 26.868], [8.392, 3.29, 26.49], [0.094, 1.176, 13.693], [4.89, 8.541, 26.488], [6.076, 3.375, 22.328], [1.39, 7.07, 25.102], [4.888, 1.825, 25.097], [4.889, 7.073, 25.099], [3.137, 9.831, 26.851], [10.311, 9.048, 19.102], [8.499, 5.063, 22.666], [3.215, 0.566, 23.354], [3.46, 3.325, 22.729], [1.424, 5.039, 21.381], [4.951, 7.023, 21.91], [10.137, 7.393, 26.917], [3.139, 5.954, 25.394], [6.431, 0.804, 23.193], [1.488, 10.154, 22.77], [6.647, 5.727, 23.343], [0.799, 10.108, 20.816], [6.638, 5.957, 25.391], [4.765, 1.694, 22.466], [10.143, 2.14, 26.91], [2.7, 8.472, 22.718], [8.389, 8.544, 26.489], [4.762, 4.697, 20.498], [8.394, 4.549, 24.911], [1.393, 1.824, 25.092], [1.384, 9.796, 24.904], [8.706, 10.122, 21.503], [6.641, 9.836, 26.86], [1.279, 1.843, 21.961], [4.894, 9.797, 24.905], [10.144, 4.582, 26.868], [1.401, 3.727, 22.755], [3.139, 2.137, 26.917], [6.727, 8.737, 22.546], [6.779, 8.874, 19.91], [4.885, 4.546, 24.911], [4.888, 3.29, 26.492], [1.071, 7.871, 20.533], [6.64, 4.583, 26.862], [6.74, 10.475, 21.032], [8.775, 8.878, 22.999], [4.669, 8.789, 22.945], [1.94, 6.187, 18.141], [8.388, 7.073, 25.1], [10.141, 0.705, 25.384], [6.639, 2.143, 26.913], [1.389, 8.54, 26.488], [6.639, 0.708, 25.385], [3.142, 7.39, 26.92], [10.138, 9.834, 26.859], [8.39, 1.824, 25.097], [5.455, 1.653, 20.543], [5.886, 4.258, 18.683], [1.392, 3.289, 26.49], [1.389, 4.545, 24.909], [8.98, 7.677, 12.394], [10.108, 0.462, 23.308], [4.443, 5.889, 15.355], [10.228, 0.566, 14.615], [9.649, 3.959, 15.003], [5.624, 6.398, 19.289], [1.85, 6.974, 17.296], [6.336, 2.628, 15.563], [5.363, 6.269, 14.427], [0.191, 8.422, 22.999], [8.772, 0.758, 10.853], [5.378, 5.179, 19.426], [8.353, 7.588, 11.427], [4.666, 5.951, 16.517], [9.44, 5.772, 18.225], [9.611, 7.778, 13.363], [7.64, 10.362, 12.667], [1.752, 7.757, 16.445], [7.193, 2.171, 16.195], [4.725, 10.122, 21.571], [10.332, 5.743, 23.312], [9.861, 10.482, 15.541], [2.896, 2.219, 18.844], [0.507, 8.969, 20.078], [7.56, 5.076, 20.854], [2.976, 0.403, 15.502], [2.799, 1.541, 15.643], [0.628, 2.438, 19.272], [9.023, 4.726, 18.43], [8.593, 3.658, 18.643], [8.204, 0.313, 11.758], [1.717, 4.163, 12.972], [10.324, 3.794, 15.931], [5.653, 7.386, 12.024], [2.604, 2.671, 15.805], [1.771, 2.334, 19.057]]}, "structure_after_r2SCAN": {"cell_angstrom": [10.5, 10.5, 32.0], "elements": "O O Si O O O O O O Si Si O Si Si Si O O O Si O O O Si O O O Si Si O O Si O O O Si O Si O O Si O O O O O Si O Si O Si Si O O Si Si Si O O O O O Si O O O O Si Si O O O O Hf Hf O Hf O O Hf O Hf O O Hf Hf O Hf O Hf O O O O O O Hf O O O O O Hf O Hf O O Hf Hf O O Hf O O O O O O O O O Hf O O O O Hf O O Hf Hf Hf O O Hf O Hf Hf O O O O O Hf O C O C C C O C C O O O C O O O O O O O O O O O C O O C O C O C O O O O C", "tags": "100001000111110101000100000111101001000111011101100111001001000100101010111212121111222121222211111122111121212122212122121122121111222222221122111111111111111111111111111111111111", "positions_angstrom": [[5.536, 4.421, 10.062], [2.27, 1.735, 8.27], [4.449, 5.534, 6.073], [8.019, 7.15, 5.08], [8.524, 3.012, 6.304], [9.798, 5.5, 10.116], [5.318, 6.712, 5.332], [0.569, 9.319, 8.52], [6.514, 10.289, 7.57], [3.016, 0.797, 9.365], [2.12, 7.732, 11.659], [3.46, 7.55, 10.733], [1.686, 3.798, 11.346], [3.077, 10.344, 11.932], [6.81, 8.898, 8.388], [8.825, 1.995, 20.704], [5.598, 1.404, 5.707], [8.321, 9.049, 9.004], [6.651, 0.181, 5.972], [6.735, 7.722, 7.278], [9.37, 0.597, 7.724], [3.662, 1.189, 12.647], [8.494, 4.187, 7.417], [1.124, 5.967, 8.196], [9.398, 8.479, 6.771], [2.342, 7.92, 7.049], [1.857, 1.486, 6.682], [9.532, 3.885, 10.06], [4.44, 1.316, 9.968], [2.034, 6.721, 12.917], [6.586, 3.887, 11.213], [7.057, 4.287, 8.118], [5.693, 3.109, 15.014], [2.818, 5.676, 5.979], [5.484, 4.293, 8.462], [4.129, 5.232, 12.433], [4.62, 2.615, 6.205], [8.17, 0.663, 5.535], [8.886, 5.684, 7.001], [4.915, 8.263, 10.915], [2.114, 9.162, 12.45], [3.309, 5.379, 14.867], [1.88, 10.378, 6.45], [4.524, 9.672, 11.575], [0.256, 3.159, 10.878], [0.775, 6.102, 9.779], [4.791, 5.529, 7.668], [2.777, 5.358, 13.321], [5.794, 8.51, 9.585], [1.972, 9.331, 7.684], [1.638, 6.504, 6.729], [8.076, 3.524, 10.692], [3.062, 3.062, 11.018], [5.512, 5.988, 12.799], [9.27, 1.555, 6.4], [6.573, 7.714, 5.658], [0.91, 7.51, 10.586], [0.367, 1.914, 6.124], [4.869, 4.063, 5.473], [5.761, 2.623, 11.823], [4.868, 2.918, 7.807], [9.285, 6.987, 6.119], [3.149, 9.836, 8.676], [6.725, 5.013, 12.368], [9.59, 3.572, 8.445], [6.321, 9.27, 5.186], [4.291, 2.093, 11.416], [9.541, 9.507, 8.027], [2.168, 0.456, 10.704], [3.066, 2.214, 5.885], [1.863, 5.152, 10.492], [0.346, 6.641, 5.727], [7.482, 3.442, 20.515], [10.599, 1.701, 21.735], [10.458, 3.51, 22.571], [4.023, 0.87, 25.554], [3.892, 6.028, 23.498], [9.273, 9.962, 25.075], [5.658, 5.197, 22.819], [7.522, 7.556, 27.088], [2.282, 7.027, 22.492], [9.436, 7.29, 22.124], [9.246, 3.555, 13.774], [7.629, 7.406, 21.093], [11.022, 6.117, 25.565], [4.019, 4.743, 27.039], [9.276, 3.453, 26.662], [0.044, 0.506, 14.722], [5.774, 8.704, 26.659], [6.916, 3.551, 22.494], [2.274, 7.234, 25.273], [5.771, 1.988, 25.268], [5.773, 7.236, 25.27], [4.021, 9.994, 27.022], [11.798, 9.197, 19.037], [9.374, 5.291, 22.827], [4.089, 0.736, 23.519], [4.331, 3.488, 22.91], [2.307, 5.175, 21.588], [5.84, 7.201, 22.085], [11.021, 7.556, 27.088], [4.023, 6.117, 25.565], [7.319, 0.979, 23.347], [2.366, 10.319, 22.911], [7.528, 5.907, 23.514], [1.998, 10.068, 20.962], [7.522, 6.12, 25.562], [5.635, 1.86, 22.642], [11.027, 2.303, 27.082], [3.597, 8.625, 22.924], [9.273, 8.707, 26.66], [5.618, 4.893, 20.672], [9.278, 4.712, 25.082], [2.277, 1.987, 25.263], [2.268, 9.959, 25.075], [9.6, 10.332, 21.605], [7.525, 9.999, 27.031], [2.091, 2.012, 22.092], [5.778, 9.96, 25.076], [11.028, 4.746, 27.039], [2.304, 3.87, 22.943], [4.023, 2.3, 27.088], [7.621, 8.928, 22.686], [7.669, 9.053, 20.058], [5.768, 4.71, 25.083], [5.772, 3.453, 26.663], [2.07, 7.839, 20.636], [7.523, 4.746, 27.033], [7.601, 10.662, 21.165], [9.668, 9.109, 23.13], [5.558, 8.968, 23.122], [1.986, 5.106, 18.198], [9.271, 7.236, 25.271], [11.025, 0.868, 25.555], [7.523, 2.306, 27.084], [2.273, 8.703, 26.66], [7.523, 0.87, 25.556], [4.025, 7.554, 27.091], [11.022, 9.997, 27.03], [9.274, 1.987, 25.268], [6.267, 1.842, 20.698], [6.665, 4.454, 18.816], [2.276, 3.452, 26.661], [2.273, 4.708, 25.08], [9.178, 7.87, 13.053], [10.97, 0.604, 23.475], [4.517, 5.783, 15.346], [10.03, -0.033, 15.623], [9.921, 3.656, 14.716], [6.463, 6.596, 19.447], [2.002, 6.082, 17.561], [6.634, 2.835, 15.636], [5.409, 6.241, 14.418], [1.069, 8.59, 23.108], [8.986, 0.643, 11.383], [6.202, 5.379, 19.58], [8.606, 7.987, 12.046], [4.772, 5.758, 16.504], [9.593, 6.079, 18.035], [9.755, 7.764, 14.058], [7.811, 10.754, 13.342], [1.991, 7.044, 16.914], [7.579, 2.556, 16.251], [5.607, 10.291, 21.737], [11.207, 5.939, 23.49], [9.519, 9.944, 16.52], [2.976, 1.319, 18.708], [1.758, 9.016, 20.137], [8.417, 5.251, 21.015], [3.318, -0.299, 15.158], [3.064, 0.8, 15.437], [0.874, 1.832, 19.567], [9.465, 4.971, 18.334], [9.332, 3.852, 18.642], [8.399, 0.453, 12.362], [1.757, 4.148, 12.951], [10.585, 3.766, 15.661], [5.719, 7.37, 12.005], [2.802, 1.895, 15.721], [1.943, 1.54, 19.171]]}, "run_times": ["melt and quench of 2 cells with the learned potential PET-MAD, 64 runs (180 atoms): 2,877 to 6,051 s each on 4 vCPUs (AMD EPYC, Intel Xeon).", "r²SCAN relaxation, 117 runs (180 atoms): 285 to 1,718 s each on 16 vCPUs (AMD EPYC, Intel Xeon).", "HSE06 single point, 3 runs (180 atoms): 545 to 676 s each on 16 vCPUs (AMD EPYC).", "r²SCAN relaxation, 4 runs (180 atoms): 902 to 1,943 s each on 16 vCPUs (AMD EPYC, Intel Xeon)."]}